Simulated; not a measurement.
{"formula": "Ba3Si2As4", "space_group": "C2/c", "property": "surface energy and band edges", "of": {"face": "(1 1 -1)", "termination": "Ba, with As at 0.19 Å beneath it as cut"}, "method": {"name": "r²SCAN+rVV10 on a slab, with HSE06 for the band edges that are marked so", "program": "dft", "known_error": "In our tests on ten faces, ionisation energies were on average 0.4 eV off in HSE06 and 0.8 in r²SCAN, and up to 1.1 and 1.7 too low (MgO), and seven faces' affinities 0.3 and 0.4 eV off on average, and up to 0.9 and 1.2; the surface energy is untested."}, "notes": ["The cut breaks 15.0 Ba–As (3.25 to 3.54 Å) bonds per nm², for the two new faces together.", "The slab is bare and stoichiometric. A learned potential (PET-OMat) chose its cut and starting positions, from which r²SCAN+rVV10 relaxed it, with its middle held. A reconstruction may have been missed."], "caution": "Some of these results are doubtful; see the notes after them.", "structure": {"cell": {"a": 9.566, "b": 17.481, "c": 7.718, "beta": 122.58}, "sites": [["Ba", "4e", 0, 0.0565, 0.25], ["Ba", "4e", 0, 0.5659, 0.25], ["Ba", "4e", 0, 0.8097, 0.25], ["Si", "8f", 0.148, 0.3186, 0.3435], ["As", "8f", 0.2394, 0.4276, 0.2545], ["As", "8f", 0.2455, 0.198, 0.2945]], "relaxed_in": "r²SCAN+rVV10", "starting_structure": "a measured one from the Crystallography Open Database", "slab": {"atoms": 54, "thickness_A": 20.3, "surface_cell": {"a": 8.46, "b": 9.96, "gamma": 107.9}}}, "values": {"surface_energy_J_per_m2": 0.71, "ionisation_energy_eV": 2.46, "electron_affinity_eV": 1.47, "ionisation_energy_hse06_eV": 2.59, "electron_affinity_hse06_eV": 1.27, "gap_at_face_eV": 0.99, "tensile_surface_stress_averaged_over_directions_N_per_m": 0.4, "outer_atoms_move_out_from_slab_middle_A": {"Ba": 0.25}}, "ground_state": {"method": "r²SCAN+rVV10", "program": "dft", "energy_above_hull_meV_per_atom": 0, "magnetic_order": "none"}, "notes_on_the_results": {"notes": ["Relaxing moves Ba atoms by up to 2.1 Å, so the values are of a face that has rearranged, and may no longer end as it was cut.", "The remaining notes are on the crystal's structure and ground state.", "At its size, the gap in r²SCAN+rVV10 is typically 20 to 40% too narrow, by our tests, and can be under half the real one."]}, "run_times": {"this_property": ["The learned potential PET-OMat, first guess at the structure, which DFT may not use (18 atoms): 11 s on 4 vCPUs (AMD EPYC).", "The learned potential PET-OMat, screening and relaxations of candidate slabs, 3 runs (at most 128 atoms): from 47 s (1 face) to 4.8 min (15 faces) on 16 vCPUs (Intel Xeon), summing to 7.0 min.", "r²SCAN+rVV10 relaxation in a fixed cell (36 atoms, 4 k-points, cell with vacuum, 4 steps): 35 s on 16 vCPUs (AMD EPYC).", "r²SCAN+rVV10 single point (36 atoms, 9 k-points, cell with vacuum): 46 s on 4 vCPUs (Intel Xeon 6975P-C).", "r²SCAN+rVV10 single point (18 atoms, 36 k-points): 11 s on 16 vCPUs (AMD EPYC).", "r²SCAN+rVV10 relaxation in a fixed cell, 5 runs (cell with vacuum): from 21 s (36 atoms, 4 k-points, 5 steps) to 44 s (54 atoms, 4 k-points, 6 steps) on 16 vCPUs (AMD EPYC), summing to 2.7 min.", "r²SCAN+rVV10 single point, 10 runs: from 10 s (18 atoms, 36 k-points) to 52 s (54 atoms, 16 k-points, cell with vacuum) on 16 vCPUs (AMD EPYC), summing to 3.5 min.", "r²SCAN+rVV10 single point with band energies, 4 runs: from 8 s (18 atoms, 36 k-points, bands at 1 k-point) to 96 s (54 atoms, 16 k-points, bands at 20 k-points, cell with vacuum) on 16 vCPUs (AMD EPYC), summing to 4.3 min.", "r²SCAN+rVV10 single point with band energies (18 atoms, 20 k-points, bands at 1 k-point): 15 s on 4 vCPUs (AMD EPYC).", "HSE06 single point with band energies (18 atoms, 36 k-points, bands at 4 k-points): 40 s on 32 vCPUs (AMD EPYC).", "HSE06 single point, 3 runs (36 atoms, cell with vacuum): from 59 s to 92 s (both of those: 4 k-points) on 16 vCPUs (AMD EPYC), summing to 3.8 min.", "Together these used 6.4 vCPU-hours.", "These runs were for 3 cuts of its faces together."]}}